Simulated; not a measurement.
{"material": "P6₃/mmc Ti(0001) on Cmcm HfTe₅(010)", "family": "joints between two conductors", "design": {"substrate": "HfTe5", "film": "Ti", "fit": 1}, "method": "One abrupt interface between two stoichiometric slabs in vacuum, at 0 K, with the film strained to the substrate. Indices are on the axes of each space group's standard setting. Each crystal was relaxed beforehand in r²SCAN+rVV10 in VASP. The learned potential PET-MAD ranked its faces and endings, and with D3 chose the arrangement, and but for magnetic metals and some other magnets set the film's thinning and inner displacements and each slab's far face, which DFT holds as they are. r²SCAN+rVV10 in our DFT code (PAW, 480 eV, dipole correction) relaxed up to 6 Å on each side of the interface, and the same atoms of each slab alone, for up to three pairs of endings. The values are those of the pair with the highest work of separation less the cost of its two cuts, which is the potential's less what the bare slabs gain in DFT.", "check_against_measurements": {"summary": "The works were compared with published values for 30 pairs. The 6 pairs of solid elements, whose values rest on estimated surface energies, were 0.27 J/m² off (root mean square), but the 24 of a metal on a carbide, nitride or boride, mostly measured as liquid drops and then raised by 28% (the median by which the solid metals' calculated surface energies exceed their liquids' measured surface tensions), were 1.3 J/m² too high on average, and their differences hardly beat predicting none (1.15 against 1.26 J/m²). The work functions of 41 faces, nearly all of elements, were 0.31 eV off, and 0.11 eV too low on average. Works between other compounds, and the distance, are unchecked. About a fifth of the library was added after this comparison: most of its magnets, ordered alloys and semimetals, every crystal of over 24 atoms, and those with Pr, Nd or a noble gas.", "properties": {"work of separation": {"bar": "missed, with an error in a change of 1.18 J/m², against a bar of 0.45 and 1.44 for predicting no change", "least_change_taken_as_resolved": "1.45 J/m²"}, "contact potential": {"bar": "missed, with an error in a change of 0.41 eV, against a bar of 0.30 and 0.82 for predicting no change", "least_change_taken_as_resolved": "0.45 eV"}}}, "warnings": ["Nothing tests how far the two crystals would react in time, or whether this interface could be grown. Other faces, endings or oxygen contents can give very different values."], "caution": "Some of these results are doubtful; see the notes after them.", "substrate": {"formula": "HfTe5", "space_group": "Cmcm", "lattice_lengths_A": [3.994, 14.745, 13.71], "face": "(010)", "cells_in_the_ending": 1, "outer_planes_before_relaxing": "Te₂, HfTe at 1.5 Å, Te₂ at 2.1 Å", "on_the_relaxed_bare_face": "each element's outermost atom lies at a depth of 0.0 Å for Te and 1.7 Å for Hf", "bare_work_function_eV": 4.5}, "film": {"formula": "Ti", "space_group": "P6_3/mmc", "lattice_lengths_A": [2.93, 2.93, 4.638], "face": "(0001)", "cells_in_the_ending": 1, "outer_planes_before_relaxing": "Ti, Ti at 2.3 Å", "note": "The lattice lengths are the unstrained crystal's, and the bare levels the strained film's.", "bare_work_function_eV": 4.56}, "fit": "14 cells of Ti(0001) on 2 of HfTe₅(010), with [5-4-10] along [100], in 109.5 Å² and 118 atoms; the film is strained by +3.1% and +2.1% in the plane and −1.7% along its normal", "values": {"work_of_separation_J_per_m2": 2.6, "shortest_distance_across_A": 2.59, "contact_potential_eV": 0.06}, "standard_errors": {"contact_potential_eV": 0.11}, "definitions": {"work_of_separation_J_per_m2": "The energy to part the interface into two relaxed slabs, with the film still strained.", "shortest_distance_across_A": "The shortest distance between an atom of the substrate and one of the film.", "contact_potential_eV": "The film's work function less the substrate's, on the bare faces that join.", "standard_errors": "Rough allowances for tied endings, a field in a slab, charge in r²SCAN's bands or a semimetal's gap on the k-mesh. They aren't statistical, and leave out the method's own error."}, "search": ["the learned potential PET-MAD, with D3's dispersion, relaxed 32 placings, and has a work of separation of 2.58 J/m² for this one", "HfTe₅ ends, before relaxing and in one cell of its face, in Te₂, HfTe at 1.5 Å, Te₂ at 2.1 Å", "Ti ends, before relaxing and in one cell of its face, in Ti, Ti at 2.3 Å"], "other_endings": [], "bonding": "shortest distance across 2.59 Å (Ti–Te, the film's atom first); contacts within 1.17 times their covalent radii and 0.7 Å of both atoms' shortest: Ti–Te 23.7 per nm² at 2.59–3.40 Å, Ti–Hf 2.7 per nm² at 3.38–3.54 Å", "structure": {"cell_A": [[7.989, 0.0, 0.0], [0.0, 13.71, 0.0], [0.0, 0.0, 38.4]], "symbols": "Te Te Te Hf Te Te Te Te Hf Te Te Te Te Te Te Hf Te Te Te Te Hf Te Te Te Te Te Te Hf Te Te Te Te Hf Te Te Te Te Te Te Hf Te Te Te Te Hf Te Te Te Ti Ti Ti Ti Ti Ti Ti Ti Ti Ti Ti Ti Ti Ti Ti Ti Ti Ti Ti Ti Ti Ti Ti Ti Ti Ti Ti Ti Ti Ti Ti Ti Ti Ti Ti Ti Ti Ti Ti Ti Ti Ti Ti Ti Ti Ti Ti Ti Ti Ti Ti Ti Ti Ti Ti Ti Ti Ti Ti Ti Ti Ti Ti Ti Ti Ti Ti Ti Ti Ti", "substrate_atoms": 48, "positions_from_the_learned_potential_A": [[1.99, 2.04, 7.44], [1.99, 4.8, 7.43], [3.99, 10.29, 8.76], [3.99, 3.43, 9.12], [1.99, 7.73, 9.46], [1.99, 12.84, 9.46], [3.99, 5.97, 10.66], [3.99, 0.89, 10.66], [2.0, 10.28, 10.97], [1.99, 3.44, 11.31], [0.0, 11.66, 12.65], [0.0, 8.9, 12.65], [3.99, 2.05, 14.76], [3.99, 4.81, 14.76], [2.06, 11.65, 16.76], [1.98, 3.6, 16.42], [0.07, 9.48, 16.82], [0.09, 1.61, 17.49], [1.91, 6.42, 17.21], [1.9, 3.35, 19.65], [0.08, 11.42, 19.02], [0.31, 6.56, 20.29], [2.12, 13.39, 20.02], [2.21, 9.52, 19.79], [5.99, 2.04, 7.44], [5.98, 4.8, 7.43], [7.99, 10.29, 8.76], [7.98, 3.43, 9.12], [5.99, 7.73, 9.46], [5.98, 12.84, 9.46], [7.98, 5.97, 10.66], [7.99, 0.89, 10.66], [5.99, 10.28, 10.97], [5.99, 3.44, 11.31], [3.99, 11.66, 12.65], [3.99, 8.9, 12.65], [7.99, 2.05, 14.76], [7.99, 4.81, 14.76], [6.13, 11.64, 16.77], [6.0, 3.46, 16.43], [4.2, 7.71, 16.31], [4.12, 0.16, 17.28], [6.19, 6.17, 17.48], [5.81, 3.13, 19.79], [4.12, 11.53, 19.01], [3.93, 6.18, 20.12], [6.19, 13.39, 20.03], [5.92, 9.46, 19.88], [4.75, 7.06, 30.97], [5.91, 5.76, 28.84], [4.75, 7.05, 26.52], [5.68, 5.74, 24.43], [5.13, 7.39, 22.08], [7.03, 9.01, 30.97], [0.21, 7.72, 28.84], [7.03, 9.01, 26.52], [0.35, 7.79, 24.33], [7.67, 8.94, 21.92], [1.9, 8.04, 30.97], [3.06, 6.74, 28.84], [1.89, 8.03, 26.52], [3.09, 6.69, 24.23], [2.25, 7.86, 21.93], [6.46, 11.95, 30.97], [7.62, 10.66, 28.84], [6.46, 11.95, 26.52], [7.75, 10.68, 24.24], [6.55, 11.55, 21.99], [1.33, 10.97, 30.97], [2.49, 9.68, 28.84], [1.32, 10.97, 26.52], [2.53, 9.62, 24.2], [1.52, 11.14, 21.95], [4.18, 9.99, 30.97], [5.34, 8.7, 28.84], [4.18, 9.99, 26.52], [5.56, 8.79, 24.23], [4.17, 10.06, 21.99], [5.89, 1.18, 30.97], [7.05, 13.6, 28.84], [5.89, 1.18, 26.52], [6.92, 13.53, 24.25], [5.85, 1.41, 22.09], [0.76, 0.2, 30.97], [1.92, 12.62, 28.84], [0.75, 0.2, 26.52], [1.97, 12.65, 24.22], [0.44, 0.06, 22.07], [3.61, 12.93, 30.97], [4.77, 11.64, 28.84], [3.61, 12.93, 26.52], [4.77, 11.63, 24.28], [3.95, 12.9, 22.0], [5.32, 4.12, 30.97], [6.48, 2.82, 28.84], [5.32, 4.12, 26.52], [6.51, 3.03, 24.17], [5.16, 4.43, 22.03], [0.19, 3.14, 30.97], [1.35, 1.84, 28.84], [0.18, 3.14, 26.52], [1.19, 1.85, 24.06], [7.95, 3.25, 21.71], [3.04, 2.16, 30.97], [4.2, 0.86, 28.84], [3.04, 2.16, 26.52], [4.09, 0.9, 24.21], [2.94, 2.05, 21.82], [7.6, 6.08, 30.97], [0.78, 4.78, 28.84], [7.6, 6.07, 26.52], [0.87, 4.64, 24.34], [7.48, 5.96, 22.64], [2.47, 5.1, 30.97], [3.63, 3.8, 28.84], [2.46, 5.09, 26.52], [3.58, 3.67, 24.16], [2.3, 5.01, 21.96]], "relaxed_positions_A": [[1.99, 2.04, 7.44], [1.99, 4.8, 7.43], [3.99, 10.29, 8.76], [3.99, 3.43, 9.12], [1.99, 7.73, 9.46], [1.99, 12.84, 9.46], [3.99, 5.97, 10.66], [3.99, 0.89, 10.66], [2.0, 10.28, 10.97], [1.99, 3.44, 11.31], [0.0, 11.66, 12.65], [0.0, 8.9, 12.65], [3.99, 2.05, 14.76], [3.99, 4.81, 14.76], [2.94, 13.06, 18.03], [1.96, 3.55, 16.33], [0.89, 10.82, 18.23], [0.15, 3.29, 18.45], [2.05, 5.97, 17.82], [1.56, 4.79, 21.39], [0.96, 12.9, 20.3], [0.74, 8.28, 21.28], [2.82, 15.02, 21.18], [3.06, 11.18, 21.28], [5.99, 2.04, 7.44], [5.98, 4.8, 7.43], [7.99, 10.29, 8.76], [7.98, 3.43, 9.12], [5.99, 7.73, 9.46], [5.98, 12.84, 9.46], [7.98, 5.97, 10.66], [7.99, 0.89, 10.66], [5.99, 10.28, 10.97], [5.99, 3.44, 11.31], [3.99, 11.66, 12.65], [3.99, 8.9, 12.65], [7.99, 2.05, 14.76], [7.99, 4.81, 14.76], [7.04, 12.97, 17.99], [6.03, 3.46, 16.39], [4.11, 7.5, 16.69], [4.79, 1.71, 18.35], [6.1, 5.94, 17.85], [5.35, 3.89, 21.38], [5.04, 13.19, 20.23], [4.32, 7.24, 21.41], [7.2, 14.89, 21.21], [6.66, 11.01, 21.09], [5.1, 8.01, 32.35], [6.26, 6.71, 30.21], [5.09, 8.01, 27.89], [6.32, 6.75, 25.69], [5.3, 8.21, 23.6], [7.38, 9.97, 32.35], [0.55, 8.67, 30.21], [7.38, 9.96, 27.89], [0.67, 8.64, 25.55], [7.62, 9.89, 23.38], [2.24, 8.99, 32.35], [3.41, 7.69, 30.21], [2.24, 8.98, 27.89], [3.45, 7.64, 25.63], [2.49, 9.04, 23.29], [6.81, 12.9, 32.35], [7.97, 11.61, 30.21], [6.8, 12.9, 27.89], [7.9, 11.63, 25.61], [6.84, 12.91, 23.26], [1.67, 11.93, 32.35], [2.83, 10.63, 30.21], [1.67, 11.92, 27.89], [2.95, 10.59, 25.55], [1.65, 11.93, 23.52], [4.53, 10.95, 32.35], [5.69, 9.65, 30.21], [4.52, 10.94, 27.89], [5.81, 9.76, 25.68], [4.83, 11.01, 23.38], [6.24, 2.13, 32.35], [7.4, 14.55, 30.21], [6.23, 2.13, 27.89], [7.37, 14.52, 25.59], [6.05, 2.12, 23.48], [1.1, 1.15, 32.35], [2.26, 13.57, 30.21], [1.1, 1.15, 27.89], [2.26, 13.58, 25.66], [1.04, 1.01, 23.39], [3.96, 13.88, 32.35], [5.12, 12.59, 30.21], [3.95, 13.88, 27.89], [5.1, 12.67, 25.59], [3.9, 13.73, 23.36], [5.67, 5.07, 32.35], [6.83, 3.78, 30.21], [5.66, 5.07, 27.89], [6.72, 3.77, 25.68], [5.48, 5.31, 23.54], [0.53, 4.09, 32.35], [1.69, 2.8, 30.21], [0.53, 4.09, 27.89], [1.62, 2.78, 25.56], [8.18, 4.02, 23.47], [3.38, 3.11, 32.35], [4.55, 1.82, 30.21], [3.38, 3.11, 27.89], [4.36, 1.81, 25.56], [3.23, 3.21, 23.27], [7.95, 7.03, 32.35], [1.12, 5.73, 30.21], [7.95, 7.03, 27.89], [1.09, 5.67, 25.64], [7.95, 6.92, 23.43], [2.81, 6.05, 32.35], [3.98, 4.76, 30.21], [2.81, 6.05, 27.89], [3.88, 4.67, 25.63], [2.72, 6.15, 23.42]], "largest_force_eV_per_A": 0.062}, "notes_on_the_results": {"warnings": ["HfTe₅ has few states at its Fermi level, which its faces, strain or doping can therefore move, and it's calculated without spin–orbit coupling. On this k-mesh its slab shows a gap of 0.22 eV, within which that level is unsure, and the standard errors allow half of it.", "The joined cell has rearranged, moving an atom of Te in HfTe₅ by 5.6 Å, and another search could end elsewhere.", "The crystals have begun to react or mix, and the values include that. These atoms have lost at least half of their shortest bonds to their own crystal, and are bonded to the other: 1 Te of HfTe₅ (from Hf to Ti).", "In the joined cell, through much of the slab of HfTe₅, some distances between neighbours have changed by about 2.2 Å beyond any strain, so it may no longer have the structure that is named."]}, "run_times": ["structure search with the learned potential PET-MAD and D3 (118 atoms): 202 s on 16 vCPUs (Intel Xeon).", "r²SCAN+rVV10 relaxation of a slab in our DFT code, 4 runs (48 to 118 atoms): 60 to 2,372 s each on 16 vCPUs (AMD EPYC, Intel Xeon).", "r²SCAN+rVV10 single point of a slab in our DFT code (118 atoms): 455 s on 60 vCPUs (Intel Xeon).", "r²SCAN+rVV10 single point of a slab in our DFT code, 2 runs (48 to 70 atoms): 116 to 418 s each on 16 vCPUs (AMD EPYC, Intel Xeon)."]}